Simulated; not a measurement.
{"formula": "Hf2Te", "space_group": "C2/m", "property": "band gap", "method": {"name": "HSE06, without phonons or spin–orbit coupling", "program": "dft", "known_error": "In our tests HSE06 closed several narrow gaps, of up to 0.3 eV, and an optical one of 0.75 eV. A zero can also be false where the real crystal has a lower symmetry."}, "notes": ["The calculation keeps the crystal's symmetry, so it could miss a gap that needs orbitals or charges to order, or atoms to pair."], "caution": "The crystal's structure or ground state is in some doubt; see the notes after the results.", "structure": {"cell": {"a": 15.244, "b": 3.751, "c": 10.094, "beta": 90.49}, "sites": [["Hf", "4i", 0.0882, 0, 0.4239], ["Hf", "4i", 0.2209, 0, 0.1267], ["Hf", "4i", 0.2502, 0, 0.6164], ["Hf", "4i", 0.4106, 0, 0.3425], ["Te", "4i", 0.1338, 0, 0.8699], ["Te", "4i", 0.4169, 0, 0.8007]], "relaxed_in": "r²SCAN", "starting_structure": "a calculated one from the Materials Project"}, "values": {"band_gap_eV": 0.0, "band_gap_with_spin_orbit_eV": null}, "ground_state": {"method": "r²SCAN", "program": "dft", "energy_above_hull_meV_per_atom": 18, "band_gap_eV": 0.0, "band_gap_with_spin_orbit_eV": 0.0, "magnetic_order": "none"}, "notes_on_the_results": {"notes": ["HSE06 with spin–orbit coupling wasn't run, since so plain a metal would have no gap with it either.", "The remaining notes are on the crystal's structure and ground state.", "Learned potentials relaxed some other structures of this formula and put them higher, and DFT didn't calculate them, so one may still be lower."]}, "run_times": {"this_property": ["HSE06 single point with band energies (12 atoms, 60 k-points, bands at 10 k-points): 5.0 min on 16 vCPUs (AMD EPYC)."]}}